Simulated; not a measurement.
{"formula": "LuAl2", "space_group": "Fd-3m", "property": "electron–phonon coupling and superconductivity", "method": {"name": "Harmonic phonons and their coupling to the electrons by linear response in r²SCAN, without spin–orbit coupling, and then the isotropic Eliashberg equations, with an assumed μ* of 0.13, the conventional value (arXiv:cond-mat/9604124), which we take at the phonons' root mean square energy", "program": "dft", "known_error": "In our tests on 39 superconductors it gave 0.3 to 5.5 times the measured transition temperature, and typically 1.3 times, on 20 its λ was typically 1.5 times the value inferred from experiment, and a few metals that hardly superconduct, or don't, got transitions of up to 12 K."}, "notes": ["The mesh of phonons stands for a supercell 13 Å wide. The electrons' smearing of 0.4 eV, with which the phonons were calculated, can hide a weak charge-density wave. For the sums over the Fermi surface, the phonons and their coupling were interpolated onto a much denser mesh.", "The anisotropic transition temperature is from equations that let the gap vary over the Fermi surface, and follow the density of states away from the Fermi level.", "A transition temperature of zero means that none was found down to 0.1 K."], "caution": "The crystal's structure or ground state is in some doubt; see the notes after the results.", "values": {"electron_phonon_coupling_lambda": 0.35, "lambda_by_the_element_that_moves": {"Lu": 0.15, "Al": 0.19}, "three_lowest_branches_share_of_lambda_percent": 22, "most_strongly_coupled_share_of_the_zone_that_gives_half_of_lambda_percent": 46, "superconducting_temperature_K": 0.0, "superconducting_temperature_at_other_mu_star_K": {"0.10": 0.32, "0.16": 0}, "superconducting_temperature_anisotropic_K": 0.11, "sommerfeld_coefficient_with_phonon_enhancement_mJ_per_K2_per_mol_of_formula_units": 5.3, "states_of_both_spins_at_fermi_level_per_eV_per_atom": 0.55, "plasma_energy_eV": 4.3, "root_mean_square_fermi_speed_1e6_m_per_s": 0.5, "coupling_weighted_logarithmic_mean_phonon_energy_meV": 20, "coupling_weighted_root_mean_square_phonon_energy_meV": 25, "lambda_times_mean_square_phonon_energy_meV2": 220, "phonon_energy_below_which_half_of_lambda_lies_meV": 22, "highest_phonon_energy_meV": 53}, "measured": ["The measured Sommerfeld coefficient is 5.6 mJ/K² per mole of formula units, with a small amount of a second phase, below 20 K, from the heat capacity, on a polycrystal (Hungsberg, thesis, 1970).", "A measured coefficient includes the enhancement of the electrons' mass by phonons and by spin fluctuations.", "Measured: Sommerfeld coefficient 1.87 mJ/(K²·mol of atoms).", "Measured: Sommerfeld coefficient 1.87 mJ/(K² mol of atoms) (with a small amount of a second phase, below 20 K, from the heat capacity, on a polycrystal).", "Measured: superconducting temperature 1.02 K (C15 (Cu2Mg type))."], "structure": {"origin_choice": 2, "cell": {"a": 7.703}, "sites": [["Lu", "8a", 0.125, 0.125, 0.125], ["Al", "16d", 0.5, 0.5, 0.5]], "relaxed_in": "r²SCAN", "starting_structure": "a calculated one from the Materials Project"}, "ground_state": {"method": "r²SCAN", "program": "dft", "energy_above_hull_meV_per_atom": 0, "magnetic_order": "none"}, "notes_on_the_results": {"notes": ["With an eighth of the points on the mesh for the Fermi surface, λ comes out within 1%. The full mesh's density of states is within 3% of the converged one. The phonons' own mesh wasn't refined. At q = (0.5, 0.5, 0.5) in the reciprocal axes of the cell that is given, where a distortion would double the primitive cell, the phonons are merely interpolated, so an instability there could be missed.", "The remaining notes are on the crystal's structure and ground state.", "Learned potentials relaxed some other structures of this formula and put them higher, and DFT didn't calculate them, so one may still be lower."]}, "run_times": {"this_property": ["r²SCAN single point, 2 runs (6 atoms): 3 s (5×5×5 k-mesh) and 6 s (9×9×9 k-mesh) on 4 vCPUs.", "r²SCAN relaxation (6 atoms, 7×7×7 k-mesh, 2 steps): 6 s on 4 vCPUs (Intel Xeon 6975P-C).", "r²SCAN DFPT electron–phonon coupling with its ground state, Boltzmann resistivity and Eliashberg equations (6 atoms, 432 k-points, 16-point q-mesh, 8,192-point fine k- and q-mesh): 25 min on 16 vCPUs (Intel Xeon).", "Together these used 6.6 vCPU-hours."]}}